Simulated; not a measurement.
{"formula": "AgPdSbSe3", "space_group": "P2_12_12_1", "property": "Mössbauer parameters", "of": {"nucleus": "121Sb"}, "method": {"name": "r²SCAN+rVV10", "program": "dft", "known_error": "In our tests its isomer shifts missed 16 measured ones by 0.5 mm/s on average, and its quadrupole couplings missed 83 measured ones of various elements, three of them Sb's, by 10% in the median."}, "notes": ["The parameters are for atoms at rest. Velocities are for the γ ray of 37.13 keV. The coupling is eQVzz, for the ground level's tabulated quadrupole moment Q of −543 mb (Stone, IAEA, INDC(NDS)-0833, 2021).", "The isomer shift is against InSb, from the density at the nucleus by a straight line that is fitted to the measured shifts of 16 sites. In our tests that line put InSb itself at +0.47 mm/s, and not at zero. How well it ranks similar crystals hasn't been tested.", "Spin–orbit coupling is left out, which can move the gradients at and beside Sb. In our tests it moved some heavy elements' by next to nothing, and Bi's in Bi₂Se₃ by over half.", "The remaining notes are on the crystal's structure and ground state.", "r²SCAN+rVV10 puts Cu's and Ag's filled d levels too high, so such a compound's gap is typically 0.6 to 1.1 eV too narrow, and can close."], "caution": "The crystal's structure or ground state is in some doubt; see the notes after the results.", "values": {"sites": {"Sb": {"isomer_shift_mm_per_s": -5.12, "quadrupole_coupling_mm_per_s": 7.56, "Vzz_1e21_V_per_m2": -17.2, "asymmetry": 0.5, "Vzz_axis": "at 44° to its shortest bond (to Se)"}}}, "structure": {"cell": {"a": 4.88, "b": 8.28, "c": 14.028}, "sites": [["Ag", "4a", 0.0488, 0.1841, 0.4493], ["Pd", "4a", 0.0247, 0.5944, 0.7402], ["Sb", "4a", 0.0597, 0.1801, 0.1324], ["Se", "4a", 0.1987, 0.1015, 0.9197], ["Se", "4a", 0.2422, 0.3336, 0.7076], ["Se", "4a", 0.3023, 0.444, 0.4012]], "relaxed_in": "r²SCAN+rVV10", "starting_structure": "a calculated one from the Open Quantum Materials Database"}, "ground_state": {"method": "r²SCAN+rVV10", "program": "dft", "energy_above_hull_meV_per_atom": 22, "magnetic_order": "none"}, "notes_on_the_results": {"notes": ["By Löwdin's projections, Sb's valence shell holds 1.86 s and 2.56 p electrons, of which the p orbital along the axis of Vzz holds 0.95 electrons, and the two across it 0.80 each on average. These counts move charge from anions to cations, so they compare only between sites with like neighbours, and to about 0.03 electron. In our tests an imbalance of under 0.2 electron followed the gradient poorly. In a few test crystals an s electron was worth about −19 mm/s of shift, and a p electron +1.", "The remaining notes are on the crystal's structure and ground state.", "The crystal's relaxation moved far from the starting structure."]}, "run_times": {"this_property": ["r²SCAN+rVV10 single point with electric field gradients (24 atoms, 72 k-points): 40 s on 16 vCPUs (AMD EPYC).", "r²SCAN+rVV10 single point (24 atoms, 72 k-points): 53 s on 16 vCPUs (AMD EPYC).", "Together these used 25 vCPU-minutes."]}}